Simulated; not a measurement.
{"material": "amorphous Hf₈₂Al₁₈ oxynitride with 14% N", "nominal_atomic_percent": {"Al": 6.46, "Hf": 29.44, "N": 8.97, "O": 55.12}, "how_its_cells_were_made": "The learned potential PET-MAD-S 1.6 cooled 6 melts of about 101 atoms (starting temperature 4000 to 4500 K) at 87 to 98 K/ps, with its pressure corrected to DFT's, to 45% of their starting temperature, and then to 300 K in a few ps. VASP, in r²SCAN+rVV10 without spin, then relaxed each glass's atoms and volume at 0 K. Springs kept the hot anions from pairing. So fast a quench leaves more disorder than a real glass has, and the composition may really crystallise or unmix.", "cell": "Number 1 of 6. One cell's values scatter about the glass's.", "atoms_in_the_cell": {"Al": 7, "Hf": 29, "N": 9, "O": 55}, "structure": {"method": "A learned potential's quench, last relaxed in r²SCAN+rVV10 by our DFT code.", "cubic_cell_side_angstrom": 10.718, "positions_angstrom": {"Al": [[6.63, 8.04, 9.09], [3.33, 5.12, 0.18], [8.4, 8.16, 4.25], [5.58, 3.68, 8.52], [10.66, 9.61, 5.25], [8.34, 1.7, 4.61], [5.07, 9.05, 0.74]], "Hf": [[3.05, 3.69, 6.26], [2.19, 1.25, 8.81], [0.52, 3.56, 0.76], [3.12, 0.34, 5.46], [0.26, 4.04, 3.88], [6.94, 1.11, 2.18], [5.79, 9.32, 4.19], [3.05, 0.85, 0.92], [6.08, 1.3, 6.07], [0.19, 8.24, 8.08], [8.97, 2.32, 9.47], [4.13, 8.83, 7.85], [2.02, 6.7, 5.45], [10.17, 0.94, 2.34], [0.75, 4.5, 8.43], [8.96, 9.39, 10.6], [2.14, 9.26, 2.95], [10.43, 1.59, 6.63], [10.41, 6.89, 2.53], [4.06, 3.26, 3.4], [9.05, 6.23, 10.03], [5.38, 6.19, 6.15], [2.2, 8.48, 10.6], [6.23, 4.16, 0.77], [6.06, 0.67, 9.59], [7.23, 7.11, 1.78], [8.19, 4.08, 6.56], [4.27, 6.38, 2.91], [8.07, 9.83, 7.52]], "N": [[4.06, 5.11, 4.73], [9.18, 7.49, 0.89], [10.7, 4.99, 2.07], [9.92, 3.36, 7.62], [7.28, 5.71, 0.01], [8.26, 0.34, 9.3], [8.52, 8.13, 8.77], [6.12, 9.78, 8.29], [6.68, 0.6, 4.13]], "O": [[1.15, 10.71, 1.94], [4.11, 1.26, 9.93], [4.76, 4.45, 7.2], [10.53, 6.31, 8.41], [7.37, 3.76, 8.38], [7.09, 2.4, 10.71], [8.48, 6.61, 3.37], [7.4, 8.88, 3.0], [5.56, 7.17, 8.03], [7.36, 5.79, 6.22], [0.11, 8.96, 9.97], [5.28, 8.06, 2.18], [3.65, 7.52, 6.38], [9.93, 4.3, 10.04], [4.98, 10.21, 6.01], [10.17, 10.02, 6.95], [8.63, 10.62, 1.46], [3.62, 4.49, 1.86], [3.3, 1.6, 2.76], [2.44, 3.21, 8.19], [4.25, 2.12, 5.37], [0.39, 5.98, 4.44], [8.17, 1.05, 6.49], [0.61, 2.53, 2.57], [1.67, 1.72, 6.25], [2.94, 10.53, 7.45], [2.65, 7.39, 3.66], [1.94, 2.25, 0.06], [4.26, 8.78, 9.89], [9.92, 2.0, 0.48], [1.72, 5.17, 6.74], [1.53, 10.11, 4.72], [2.14, 8.01, 8.6], [3.44, 6.77, 0.73], [3.88, 9.93, 3.85], [9.6, 3.07, 5.13], [9.9, 0.56, 4.55], [1.74, 4.86, 10.24], [7.01, 2.97, 5.38], [6.75, 8.54, 0.11], [1.15, 8.01, 1.62], [7.67, 8.9, 5.67], [5.63, 1.95, 8.01], [8.52, 2.16, 2.89], [5.78, 2.79, 2.34], [2.1, 3.57, 4.41], [0.18, 1.32, 8.62], [10.09, 8.61, 3.93], [3.37, 9.51, 1.35], [6.04, 5.5, 2.32], [5.55, 7.32, 4.5], [4.78, 4.28, 10.07], [0.77, 8.09, 6.13], [5.63, 0.06, 0.92], [2.09, 10.45, 10.13]]}}, "density": {"method": "The volume that VASP's r²SCAN+rVV10 gave after the learned potential's quench.", "known_error": "It was 4% from the measured density (root mean square) in 45 oxide glasses and dense films.", "g_per_cm3": 8.59}, "thermal_conductivity": {"method": "Calculated by the harmonic theory of Allen and Feldman, in r²SCAN+rVV10 without spin, by our plane-wave PAW DFT code. That relaxed the cell's atoms again at its volume, to 0.003 eV/Å, and found its force constants by perturbation theory, at 500 eV and Γ. They were interpolated to 4×4×4 wavevectors, with the long-ranged forces of the Born charges. A mode's diffusivity sums its couplings to the others by the heat flux, and we gave that sum's delta function a Gaussian's standard deviation of 1.2 meV, which is four spacings of the lower half of the modes. The modes have Bose–Einstein statistics, and the structure is frozen at every temperature. Anharmonicity, the long free paths of sound waves, any electrons' heat and a film's interfaces are left out.", "known_error": "It usually reads low, and it failed its check on films. For about 55 bulk oxide glasses at room temperature, it gave a median 0.8 of the measured value, and 0.65 to 1.1 for eight in ten. About a quarter of those were measured as diffusivities, which we multiplied by our own heat capacities. For 19 oxide and nitride films the median was 0.8 too, but that range was 0.5 to 1.6, and it predicted the changes between one laboratory's films no better than assuming none. In–Zn and In–Ga–Zn oxides read 0.45 to 0.75, and no oxide of Hf or Zr could be checked. Other temperatures are nearly unchecked, and the cold values can be much lower still, as Si₃N₄'s was at 100 K.", "at_300_k_w_per_m_k": 0.815, "along_x_y_and_z_at_300_k_w_per_m_k": [0.768, 0.806, 0.871], "by_temperature_w_per_m_k": {"100 K": 0.386, "150 K": 0.536, "200 K": 0.656, "250 K": 0.747, "300 K": 0.815, "400 K": 0.901, "500 K": 0.951, "600 K": 0.981}}, "dielectric_response": {"method": "Perturbation theory in r²SCAN+rVV10 by our DFT code, on a shifted 2×2×2 mesh, with the ions' part from the harmonic modes at Γ. One soft mode can dominate that part in a cell.", "known_error": "These weren't themselves checked against measurements. In 356 oxide cells both constants were a median 2% above those of a method in VASP, whose static constant erred by about 25% against measured oxides. That one was 1.6 to 1.8 times too high for five of nine films with much La or Zr, and only 0.4 to 0.6 of the four highest measured constants, those of Nb₂O₅, SrTa₂O₆, LaLuO₃ and a bismuth borate.", "electronic_dielectric_constant": 4.54, "static_dielectric_constant": 21.3, "mean_born_charges_e": {"Al": 2.98, "Hf": 4.94, "N": -3.06, "O": -2.49}}, "run_times": ["r²SCAN+rVV10 relaxation, perturbation theory with a field and Allen–Feldman sums in our DFT code (100 atoms): 762 s on 16 vCPUs (AMD EPYC)."]}